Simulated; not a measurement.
{"formula": "Pb(OH)Cl", "space_group": "C2/m", "property": "Seebeck coefficient against doping and temperature", "of": {"carriers": "electrons"}, "method": {"name": "Boltzmann equation at a constant relaxation time, on r²SCAN's bands with spin–orbit coupling and without rVV10", "program": "The DFT code and BoltzTraP2 26.3.1", "known_error": "In our only tests with gaps over 1 eV in r²SCAN, on three oxides and TiCoSb, whose gaps reach 2.2 eV, it fell short of all 14 measured coefficients, typically by a third."}, "notes": ["BoltzTraP2 interpolated the bands from 323 k-points that symmetry leaves distinct, and misses further points near the edges by about 1 meV.", "Each mass is that of one parabolic band with as many electrons and the same conductivity or Seebeck coefficient.", "While one sign of carrier conducts, the coefficient depends on how the relaxation time changes with energy, and not on its length. The second set of values has scattering in proportion to the density of states, which in doped crystals missed measurements by more, nearly always falling short, and sometimes had the wrong sign.", "The highest power factor is sought among the dopings of 10¹⁷ to 10²¹ per cm³ that give the coefficient the carriers' own sign, and leave the Fermi level within 0.5 eV of the gap.", "Doping only moves the Fermi level in the static crystal's bands, which is crude at 10²¹ per cm³. Phonon drag and polarons are left out, and whether the crystal can be so doped or so heated isn't calculated.", "The remaining notes are on the crystal's structure and ground state.", "The gap in r²SCAN+rVV10 is typically 20 to 30% too narrow, by our tests.", "With spin–orbit coupling a gap in r²SCAN+rVV10 is usually too narrow, so it needn't be nearer the real one than the gap without."], "caution": "Some of these results are doubtful; see the notes after them.", "values": {"net_doping_per_cm3": [1e+18, 1e+19, 1e+20, 1e+21], "seebeck_coefficient_microvolt_per_K": {"300 K": [-479, -284, -112, -19], "600 K": [-565, -368, -178, -41], "900 K": [-612, -414, -220, -67]}, "seebeck_coefficient_with_scattering_by_density_of_states_microvolt_per_K": {"300 K": [-426, -234, -79, -6], "600 K": [-520, -324, -143, -13], "900 K": [-572, -374, -185, -23]}, "seebeck_coefficient_by_axis_microvolt_per_K": {"best conducting": {"300 K": [-483, -288, -116, -18], "600 K": [-570, -372, -183, -40], "900 K": [-616, -418, -224, -66]}, "second": {"300 K": [-482, -287, -114, -18], "600 K": [-567, -369, -180, -40], "900 K": [-613, -415, -221, -63]}, "third": {"300 K": [-444, -248, -73, -32], "600 K": [-513, -315, -124, -90], "900 K": [-560, -363, -172, -143]}}, "conductivity_over_relaxation_time_1e18_per_ohm_m_s": {"300 K": [0.056, 0.55, 5.2, 37], "600 K": [0.051, 0.51, 4.9, 36], "900 K": [0.047, 0.47, 4.6, 35]}, "conductivity_over_relaxation_time_by_axis_1e18_per_ohm_m_s": {"best conducting": {"300 K": [0.094, 0.93, 9.0, 68], "600 K": [0.089, 0.88, 8.6, 66], "900 K": [0.084, 0.83, 8.2, 64]}, "second": {"300 K": [0.059, 0.59, 5.6, 40], "600 K": [0.055, 0.55, 5.3, 39], "900 K": [0.051, 0.51, 4.9, 38]}, "third": {"300 K": [0.015, 0.14, 0.99, 1.9], "600 K": [0.0097, 0.094, 0.74, 2.4], "900 K": [0.007, 0.068, 0.58, 3.1]}}, "fermi_level_above_the_conduction_band_bottom_eV": {"300 K": [-0.08, -0.02, 0.08, 0.39], "600 K": [-0.22, -0.09, 0.05, 0.38], "900 K": [-0.37, -0.19, 0.01, 0.36]}, "conductivity_mass_in_electron_masses": {"300 K": [0.5, 0.51, 0.54, 0.77], "600 K": [0.55, 0.55, 0.58, 0.78], "900 K": [0.6, 0.6, 0.62, 0.81]}, "seebeck_mass_in_electron_masses": {"300 K": [0.89, 0.9, 0.89, 0.62], "600 K": [0.87, 0.87, 0.86, 0.68], "900 K": [0.83, 0.83, 0.82, 0.76]}, "highest_power_factor_over_relaxation_time_1e10_W_per_m_K2_s": {"300 K": 6.8, "600 K": 16, "900 K": 24}, "doping_at_that_power_factor_per_cm3": {"300 K": 6e+19, "600 K": 1e+20, "900 K": 2e+20}, "seebeck_coefficient_at_that_power_factor_microvolt_per_K": {"300 K": -142, "600 K": -155, "900 K": -163}, "gap_of_these_bands_eV": 2.99}, "structure": {"cell": {"a": 10.811, "b": 3.996, "c": 7.202, "beta": 117.46}, "sites": [["Pb", "4i", 0.1716, 0, 0.2379], ["O", "4i", 0.2002, 0, 0.5875], ["H", "4i", 0.1177, 0, 0.6078], ["Cl", "4i", 0.4334, 0, 0.1928]], "relaxed_in": "r²SCAN+rVV10", "starting_structure": "a measured one from the Crystallography Open Database"}, "ground_state": {"method": "r²SCAN+rVV10", "program": "dft", "energy_above_hull_meV_per_atom": 0, "magnetic_order": "none"}, "notes_on_the_results": {"notes": ["The bands have a gap of 2.99 eV, against a gap of 3.30 eV without spin–orbit coupling.", "Within 0.3 eV of their bottom, the conduction bands have minima at a point near k = (1.02, 0, −0.33) (2 valleys). Here k is in the reciprocal axes of the conventional cell. Valleys with a barrier of under 15 meV between them count as one.", "The values without an axis are for grains of all orientations side by side. In so low a symmetry the axes are the conductivity's principal ones, which are found anew at each doping and temperature. It can conduct under 5% as well along the third as it does at best, so the coefficient there is of little use."]}, "run_times": {"this_property": ["r²SCAN single point, 2 runs (8 atoms): 6 s (72 k-points) and 9 s (288 k-points) on 4 vCPUs (AMD EPYC).", "r²SCAN single point with band energies, 3 runs (8 atoms, 72 k-points): from 7 s (bands at 29 k-points) to 11 s (bands at 150 k-points) on 4 vCPUs (AMD EPYC), summing to 25 s.", "r²SCAN+SOC single point with band energies, 3 runs (8 atoms, 72 k-points): from 12 s (bands at 129 k-points) to 23 s (bands at 137 k-points) on 16 vCPUs (Intel Xeon), summing to 53 s.", "BoltzTraP2, band interpolation and Boltzmann transport (8 atoms, 6 bands, 323 irreducible k-points): 6 s on 4 vCPUs (AMD EPYC).", "BoltzTraP2, band interpolation and search for valleys (8 atoms, 6 bands, 323 irreducible k-points): 4 s on 4 vCPUs (AMD EPYC).", "Together these used 17 vCPU-minutes."]}}